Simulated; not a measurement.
{"formula": "SiO2", "space_group": "Imma", "property": "orbital make-up of the electronic states", "method": {"name": "r²SCAN, with Löwdin's projections of the states", "program": "our DFT code", "known_error": "In our tests on 61 crystals, our DFT code and VASP agreed within 0.05 eV on a centre and 1 point on a share nine times in ten, but another choice of orbitals often changes a share by 10 to 60% of itself, and typically moves a centre by 0.1 eV, or by 0.3 for an early metal's d and 0.7 for a metal's p."}, "notes": ["Our DFT code projects the states on free atoms' orbitals, made orthogonal by Löwdin's method, and our own script averages over energy, so counts and shares are approximate.", "A shell's centre is the mean energy of the middle 80% of its filled states, over all its element's atoms, and its marks are the means around their 10% and 90% points. Its count includes its share of the bonds, so a formally empty shell has one too.", "What a shell has below the lowest energy that is counted, as in the 2s bands of N, O and F, is left out, so its count can be short.", "Energies are from the valence-band top, and states are counted down to −12 eV. A shell may have gaps between its marks, so its centre is a mean and needn't be a level. Weight in a distant band can pull a mark far out, and the centre too.", "The shares of the highest filled and the lowest empty state are means over any states that are degenerate with them. Those within 0.3 eV can differ, since a flatter band nearby can outweigh that state.", "The remaining notes are on the crystal's structure and ground state.", "A crystal with this formula and space group has been made, but this one began from another, predicted structure, and needn't have the same arrangement of atoms.", "The gap in r²SCAN is typically 20 to 30% too narrow, by our tests."], "caution": "Some of these results are doubtful; see the notes after them.", "values": {"filled_shells": {"Si 3p": {"electrons_per_atom": 0.9, "centre_eV": -4.78, "lower_mark_eV": -7.1, "upper_mark_eV": -1.9}, "O 2p": {"electrons_per_atom": 5.2, "centre_eV": -2.9, "lower_mark_eV": -7.0, "upper_mark_eV": -0.6}}, "shares_within_0.3_eV_of_the_valence_band_top_percent": {"O 2p": 99, "the rest": 1}, "shares_within_0.3_eV_of_the_conduction_band_bottom_percent": {"Si 3p": 7, "O 2p": 2, "the rest": 91}, "shares_of_the_highest_filled_state_percent": {"O 2p": 99, "the rest": 1}, "shares_of_the_lowest_empty_state_percent": {"O 2p": 1, "the rest": 99}}, "structure": {"cell": {"a": 5.247, "b": 9.526, "c": 8.895}, "sites": [["Si", "8h", 0, 0.084, 0.1555], ["O", "4a", 0, 0, 0], ["O", "4e", 0, 0.25, 0.1207], ["O", "8g", 0.25, 0.0416, 0.25]], "relaxed_in": "r²SCAN", "starting_structure": "a calculated one from the Materials Project"}, "ground_state": {"method": "r²SCAN", "program": "our DFT code", "energy_above_hull_meV_per_atom": 21, "magnetic_order": "none"}, "notes_on_the_results": {"notes": ["The rest of the states lies in shells that aren't named, such as most elements' outer s, or in no orbital, as between the atoms. At the conduction-band bottom it is so large that the named shells are a poor description.", "The remaining notes are on the crystal's structure and ground state.", "The crystal lies 21 meV per atom above another structure of this formula, a measured one (COD 9005017) in space group P3_221."]}, "run_times": {"this_property": ["Our DFT code, r²SCAN single point with density of states (12 atoms, 6×6×6 k-mesh, 12×12×12 k-mesh for the density of states): 22 s on 16 vCPUs (Intel Xeon)."]}}